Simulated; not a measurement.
{"series": "A free film of polar orthorhombic (Pca2₁) Hf0.5Zr0.5O2 with (011) faces, 8 layers of cations thick, at its crystal's own lattice, with 4 × (H2O taken up) on each face of the cell", "what_changes": "what cancels the polarisation's bound charge", "about": "These values are gathered from the members' own records, and the series may have further members that aren't given here. A pair of members is compared in the methods that have both. The methods disagree on it if two put it in opposite orders, each by more than any stated margin, and it's otherwise too close to tell if one is within that margin. Signs are counted likewise. A percentage is null where the mean size is within the margin. Agreement between methods doesn't show that they're right.", "quantities": [{"quantity": "the film's energy over the compound's usual crystal, against free H2O at 0 K, in meV per cation", "methods_and_checks": [{"for": ["nothing"], "about": "Single points, in VASP unless another code is named, on r²SCAN+rVV10 structures that the learned potential PET-MAD searched, at 0 K with static nuclei. One-shot HSE06 is HSE06's energy and levels on r²SCAN+rVV10's orbitals, without self-consistency. r²SCAN+rVV10's adsorption energies of water, with no vibrations, against 10 heats measured on oxides' powders: 39% off on average (our mark is 25%), and 10 are too large in size; the changes between them are 59% off (mark 50%), and 26 of 33 go the right way. This missed our marks. r²SCAN+rVV10's adsorption energies of water and ammonia, with no vibrations, against 6 from thermal desorption off single faces of TiO2 and MgO: 24% off on average (our mark is 25%), and 5 are too large in size; the changes between them are 40% off (mark 50%), and 6 of 6 go the right way. This met our marks. r²SCAN+rVV10's surface energies with water, against 7 measured on powders: 62% off on average (our mark is 25%), and 0 are too large in size; the changes between them are 92% off (mark 50%), and 13 of 17 go the right way. This missed our marks. A search with twice the effort, from another seed, found a lower form, by over 0.02 J/m², in 3 of 34 films with an ending or moved ions that keep their phase. The largest gain was 0.09 J/m², or 8% of their mean surface energy. The records give the forms so found, but a film with no such start may have missed as much."}, {"for": ["1 × (H⁺ taken off on the polarisation's positive face and H⁺ added on its negative one)"], "about": "Single points, in VASP unless another code is named, on r²SCAN+rVV10 structures that the learned potential PET-MAD searched, at 0 K with static nuclei. One-shot HSE06 is HSE06's energy and levels on r²SCAN+rVV10's orbitals, without self-consistency. It hasn't been checked against measurements. A search with twice the effort, from another seed, found a lower form, by over 0.02 J/m², in 3 of 34 films with an ending or moved ions that keep their phase. The largest gain was 0.09 J/m², or 8% of their mean surface energy. The records give the forms so found, but a film with no such start may have missed as much."}], "members": [{"member": "nothing", "note": "Its faces have over 11 μC/cm² of uncancelled charge. The bare film that its change counts from lies on another cut of the crystal, so that change includes rearranging the film from one cut to the other. The bare film that its change counts from is only metastable, 0.35 J/m² over one that has left the phase, in r²SCAN+rVV10. Some of its molecules are on no cation, and its levels depend on how those are turned, so they aren't compared.", "r²SCAN+rVV10": -51.9, "r²SCAN": -41.3, "PBEsol": -69.1, "LDA": -201.5, "one-shot HSE06": 7.3}, {"member": "1 × (H⁺ taken off on the polarisation's positive face and H⁺ added on its negative one)", "note": "The bare film that its change counts from is only metastable, 0.35 J/m² over one that has left the phase, in r²SCAN+rVV10. Some of its molecules are on no cation, and its levels depend on how those are turned, so they aren't compared.", "r²SCAN+rVV10": -94.1, "r²SCAN": -77.9, "PBEsol": -113.9, "LDA": -255.1, "one-shot HSE06": -17.2}], "agreement": {"margin": 3.0, "all methods": {"on_each_member's_sign": {"agree": 1, "disagree": 1}, "on_each_pair's_order": {"agree": 1, "disagree": 0}}, "r²SCAN against r²SCAN+rVV10": {"on_each_member's_sign": {"agree": 2, "disagree": 0}, "on_each_pair's_order": {"agree": 1, "disagree": 0}, "mean_difference": 13.4, "mean_absolute_difference_as_percent_of_the_mean_size": 18.4, "mean_absolute_difference_in_changes_between_members_as_percent_of_their_mean_size": 13.3}, "PBEsol against r²SCAN+rVV10": {"on_each_member's_sign": {"agree": 2, "disagree": 0}, "on_each_pair's_order": {"agree": 1, "disagree": 0}, "mean_difference": -18.5, "mean_absolute_difference_as_percent_of_the_mean_size": 25.3, "mean_absolute_difference_in_changes_between_members_as_percent_of_their_mean_size": 6.2}, "LDA against r²SCAN+rVV10": {"on_each_member's_sign": {"agree": 2, "disagree": 0}, "on_each_pair's_order": {"agree": 1, "disagree": 0}, "mean_difference": -155.0, "mean_absolute_difference_as_percent_of_the_mean_size": 212.7, "mean_absolute_difference_in_changes_between_members_as_percent_of_their_mean_size": 27.0}, "one-shot HSE06 against r²SCAN+rVV10": {"on_each_member's_sign": {"agree": 1, "disagree": 1}, "on_each_pair's_order": {"agree": 1, "disagree": 0}, "mean_difference": 68.0, "mean_absolute_difference_as_percent_of_the_mean_size": 93.2, "mean_absolute_difference_in_changes_between_members_as_percent_of_their_mean_size": 41.9}}}, {"quantity": "the polar shift in the film's middle, as a percentage of the crystal's", "methods_and_checks": ["Single points, in VASP unless another code is named, on r²SCAN+rVV10 structures that the learned potential PET-MAD searched, at 0 K with static nuclei. One-shot HSE06 is HSE06's energy and levels on r²SCAN+rVV10's orbitals, without self-consistency. It hasn't been checked against measurements. A search with twice the effort, from another seed, found a lower form, by over 0.02 J/m², in 3 of 34 films with an ending or moved ions that keep their phase. The largest gain was 0.09 J/m², or 8% of their mean surface energy. The records give the forms so found, but a film with no such start may have missed as much. With hydrogen on the faces, the levels depend on which of several nearly tied arrangements is lowest. In 33 of our first 94 watered films with several forms, those within 0.1 eV of each other differed by over 0.5 eV in the vacuum's step, and by up to 1.9 eV, or 30% of an ionisation energy."], "members": [{"member": "nothing", "note": "Its faces have over 11 μC/cm² of uncancelled charge. The bare film that its change counts from lies on another cut of the crystal, so that change includes rearranging the film from one cut to the other. The bare film that its change counts from is only metastable, 0.35 J/m² over one that has left the phase, in r²SCAN+rVV10. Some of its molecules are on no cation, and its levels depend on how those are turned, so they aren't compared.", "r²SCAN+rVV10": 65.0}, {"member": "1 × (H⁺ taken off on the polarisation's positive face and H⁺ added on its negative one)", "note": "The bare film that its change counts from is only metastable, 0.35 J/m² over one that has left the phase, in r²SCAN+rVV10. Some of its molecules are on no cation, and its levels depend on how those are turned, so they aren't compared.", "r²SCAN+rVV10": 106.0}]}]}